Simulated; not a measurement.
{"material": "amorphous SiO₂/largely crystalline HfO₂ with an oxide layer of Ce", "family": "dipole layers between amorphous silica and largely crystalline hafnia", "design": {"dopant": "Ce", "codopant": null, "share": 50}, "added_cations_1e14_per_cm2": {"Ce": 7.26}, "method": "Learned potentials made this structure. NEP89 quenched the two films, and PET-MAD relaxed them, and then, with every mass set to 25 u, melted the middle of the stack at 5000 K, held it at 3200 K for 4.5 ps, cooled it to 1400 K in 9 ps and then to 100 K, and relaxed it. r²SCAN at 500 eV (PAW, Γ point, dipole correction) then relaxed it for up to 12 steps, towards 0.12 eV/Å. Atoms tagged 0 stayed where the potentials put them, and those tagged 2 moved as one body. The undoped stacks' and crystalline oxides' values were calculated beforehand in the DFT code, with the same PAW files. A threshold shift is the vacuum step of a blank, which is the same stack with a layer of HfO₂, less this stack's.", "check_against_measurements": "This method missed its check: for six elements, differences between mean shifts were 0.32 V off, where 0.25 was allowed and predicting no change gives 0.44. That supports a large change's direction, and not its size. The other quantities are unchecked. No measured shift was compared for Ce.", "limits": "There is no silicon channel, gate metal or fixed charge, and the layer was put at the interface by hand. The potentials have no explicit long-range electrostatics. PET-MAD's energies favour large dipoles more than r²SCAN's do, so it probably exaggerates differences between layers. The slab's free faces can set its gap. The melt's height is fixed by an assumed volume for each oxide, which the added thickness mostly repeats.", "note": "This is one small glass. Its step scatters from glass to glass by 0.6 to 1.2 V, depending on the layer, so only the mean of many is a prediction. A state's shares are as the DFT code divides it among the atoms, and another division would give other shares.", "zero_of_the_shifts": "The blank only adds HfO₂ to HfO₂, which should shift nothing, yet its vacuum step lies 0.26 ± 0.05 V from that of the stack with no layer, for an unknown cause. So the zero of these shifts is unsure by about that much, and those from the blank were mostly more negative than the measured ones.", "threshold_shift_of_all_cells_V": {"mean": -0.481, "standard_error": 0.057, "cells": 124, "mean_from_the_stack_with_no_layer": -0.22}, "r2SCAN": {"vacuum_step_hafnia_less_silica_eV": -1.093, "slab_gap_eV": 1.172, "highest_filled_state_shares": {"O": 0.96, "Si": 0.0, "Hf": 0.04, "Ce": 0.0}, "lowest_empty_state_shares": {"O": 0.04, "Si": 0.0, "Hf": 0.0, "Ce": 0.96}, "threshold_shift_V": 0.066, "largest_force_left_eV_per_angstrom": 0.343, "dopants": {"Ce": {"effective_coordination_number": 5.12, "oxygen_bond_angstrom": 2.248, "share_of_its_oxygens_on_Si": 0.47, "share_of_its_oxygens_on_Hf": 0.53}}, "Si_O_Si_bridges": 41, "oxygens_on_one_Si": 14, "O_O_bonds": 0}, "structure_from_the_learned_potentials": {"cell_angstrom": [10.5, 10.5, 30.0], "elements": "O Si O Si O O O O O O Si O Si O O O O Si O Si O O O Si O O Si O O O O Si Si Si O O Si O Si O O O O O O O Si Si Si O Si O Si Si O Si O O O O Si O Si Si O O O O O O Si O O Hf O O O O O O O Hf O O Hf O O Hf Hf Hf Hf O O O O O Hf O O O O O Hf O Hf Hf Hf O Hf O Hf Hf O O O Hf O Hf Hf O O O O Hf O O O O O O Hf O O Hf O O Hf O O Hf Hf O O O Ce O O Ce O O O O O O Ce Ce Ce O O O O O Ce O Ce Ce O O", "tags": "100011000101101101011011100110011111000111001110001001111000010000000100112112122211122211122211212112212121122112112112212212222112221121122211111111111111111111111111", "positions_angstrom": [[1.554, 3.306, 10.322], [8.499, 0.38, 6.711], [6.005, 5.307, 8.303], [9.253, 5.872, 7.246], [8.109, 2.276, 12.149], [5.564, 2.157, 12.032], [2.183, 1.842, 8.492], [8.112, 10.235, 8.154], [0.698, 2.908, 6.572], [6.369, 9.074, 9.773], [9.8, 2.844, 7.419], [9.622, 5.387, 10.877], [1.016, 1.923, 9.621], [5.594, 0.103, 7.685], [3.914, 9.417, 13.037], [9.658, 0.129, 13.723], [1.512, 9.627, 8.161], [7.222, 8.647, 11.087], [10.091, 1.973, 8.755], [9.257, 6.793, 10.161], [4.269, 3.983, 9.907], [7.318, 10.379, 5.699], [6.752, 1.088, 9.967], [2.907, 4.061, 10.794], [8.363, 9.693, 11.595], [7.854, 5.862, 6.414], [1.434, 7.113, 6.397], [4.339, 7.051, 11.987], [2.803, 8.237, 10.125], [1.994, 0.681, 6.131], [9.397, 4.352, 7.785], [8.907, 7.238, 14.624], [4.891, 8.134, 13.07], [4.484, 2.73, 13.088], [6.335, 0.47, 15.36], [6.265, 8.718, 12.415], [5.011, 2.874, 6.496], [5.503, 6.865, 6.196], [4.252, 7.87, 6.204], [7.801, 7.184, 10.817], [2.715, 5.481, 18.691], [0.874, 0.686, 10.641], [9.069, 6.907, 8.51], [4.816, 9.271, 5.488], [10.298, 7.997, 10.527], [0.905, 5.272, 13.513], [6.903, 2.242, 11.102], [2.5, 8.381, 8.552], [2.096, 2.129, 6.887], [8.59, 2.023, 6.689], [2.885, 7.101, 11.285], [5.71, 4.23, 5.915], [5.738, 3.947, 9.18], [1.11, 6.861, 13.698], [6.881, 3.654, 10.26], [3.242, 10.478, 14.06], [2.024, 6.963, 15.023], [1.685, 7.072, 8.016], [0.053, 6.23, 6.278], [9.991, 10.393, 6.405], [1.025, 9.971, 6.63], [3.28, 3.495, 12.282], [6.66, 10.376, 8.867], [6.28, 5.552, 6.702], [3.852, 8.416, 7.671], [5.303, 1.534, 5.614], [3.381, 3.003, 6.462], [5.571, 2.79, 8.041], [1.128, 8.597, 5.802], [3.968, 1.405, 13.84], [5.718, 0.02, 6.062], [2.946, 6.941, 5.711], [1.833, 7.616, 12.422], [9.361, 8.376, 20.318], [6.398, 9.341, 22.692], [8.346, 5.262, 20.855], [9.74, 4.538, 18.631], [6.396, 4.094, 22.694], [7.064, 7.93, 19.843], [8.148, 3.768, 24.504], [8.148, 9.019, 24.505], [4.646, 5.208, 22.987], [1.104, 5.169, 20.928], [1.259, 0.05, 20.834], [9.864, 1.007, 19.859], [9.897, 9.342, 22.689], [1.154, 1.326, 24.452], [8.146, 10.457, 22.979], [9.132, 3.384, 16.924], [2.744, 1.562, 20.406], [6.417, 2.126, 20.358], [9.9, 1.367, 22.498], [4.648, 1.326, 24.451], [2.894, 4.095, 22.694], [6.262, 0.738, 18.938], [8.356, 5.776, 14.127], [4.648, 10.456, 22.98], [4.662, 0.125, 20.897], [1.145, 3.766, 24.512], [5.083, 9.228, 17.669], [1.937, 2.463, 15.296], [6.397, 6.618, 22.502], [2.896, 7.872, 24.084], [9.181, 7.072, 18.846], [2.896, 2.619, 24.079], [0.43, 1.672, 14.24], [9.897, 2.621, 24.08], [9.496, 2.824, 15.006], [4.503, 4.47, 18.944], [1.143, 9.019, 24.506], [1.147, 5.206, 22.986], [9.967, 4.036, 20.471], [2.863, 0.518, 18.726], [2.9, 1.372, 22.492], [8.453, 10.208, 20.799], [2.672, 6.502, 20.41], [4.643, 3.766, 24.508], [7.488, 5.855, 19.042], [1.851, 9.29, 19.163], [9.9, 4.091, 22.693], [8.14, 1.329, 24.449], [0.88, 2.478, 20.192], [1.153, 6.578, 24.456], [1.146, 10.458, 22.979], [7.947, 5.207, 17.108], [2.902, 6.622, 22.5], [2.896, 9.346, 22.697], [9.897, 6.618, 22.502], [8.149, 6.578, 24.457], [8.491, 2.443, 20.484], [5.52, 9.24, 19.611], [6.395, 1.368, 22.493], [4.648, 9.016, 24.505], [6.398, 7.87, 24.084], [6.52, 3.904, 19.41], [10.231, 9.631, 18.99], [9.897, 7.874, 24.081], [4.358, 2.742, 20.166], [1.936, 8.146, 17.523], [6.395, 2.621, 24.077], [8.149, 5.208, 22.984], [4.647, 6.575, 24.461], [0.327, 2.759, 12.67], [0.956, 7.777, 20.266], [6.121, 4.606, 16.003], [5.066, 7.587, 14.556], [2.503, 5.632, 10.802], [2.442, 4.437, 15.236], [3.521, 10.047, 15.601], [10.181, 7.655, 13.591], [5.65, 5.951, 18.117], [9.671, 7.194, 16.044], [3.62, 8.276, 19.825], [9.574, 1.805, 18.044], [5.067, 0.995, 16.932], [9.404, 4.246, 12.73], [7.577, 10.452, 13.782], [4.907, 3.777, 14.24], [7.154, 2.896, 16.421], [7.91, 8.498, 14.566], [0.547, 4.603, 16.43], [3.989, 5.589, 16.126], [0.169, 9.585, 11.864], [4.549, 3.156, 17.268], [0.342, 6.395, 17.548], [3.825, 7.826, 16.362], [4.376, 5.423, 20.788], [1.686, 0.058, 13.638]]}, "structure_after_r2SCAN": {"cell_angstrom": [10.5, 10.5, 30.0], "elements": "O Si O Si O O O O O O Si O Si O O O O Si O Si O O O Si O O Si O O O O Si Si Si O O Si O Si O O O O O O O Si Si Si O Si O Si Si O Si O O O O Si O Si Si O O O O O O Si O O Hf O O O O O O O Hf O O Hf O O Hf Hf Hf Hf O O O O O Hf O O O O O Hf O Hf Hf Hf O Hf O Hf Hf O O O Hf O Hf Hf O O O O Hf O O O O O O Hf O O Hf O O Hf O O Hf Hf O O O Ce O O Ce O O O O O O Ce Ce Ce O O O O O Ce O Ce Ce O O", "tags": "100011000101101101011011100110011111000111001110001001111000010000000100112112122211122211122211212112212121122112112112212212222112221121122211111111111111111111111111", "positions_angstrom": [[1.48, 3.435, 10.171], [8.499, 0.38, 6.711], [6.005, 5.307, 8.303], [9.253, 5.872, 7.246], [8.091, 2.252, 12.122], [5.545, 2.15, 12.05], [2.183, 1.842, 8.492], [8.112, 10.235, 8.154], [0.698, 2.908, 6.572], [6.389, 9.063, 9.764], [9.8, 2.844, 7.419], [9.695, 5.434, 10.795], [1.014, 1.971, 9.599], [5.594, 0.103, 7.685], [3.971, 9.565, 12.978], [9.622, 0.257, 13.74], [1.512, 9.627, 8.161], [7.247, 8.681, 11.087], [10.091, 1.973, 8.755], [9.298, 6.854, 10.138], [4.254, 4.032, 9.862], [7.318, 10.379, 5.699], [6.711, 1.084, 9.971], [2.861, 4.101, 10.698], [8.385, 9.753, 11.536], [7.854, 5.862, 6.414], [1.434, 7.113, 6.397], [4.365, 7.134, 11.981], [2.809, 8.271, 10.128], [1.994, 0.681, 6.131], [9.397, 4.352, 7.785], [8.845, 7.434, 14.413], [4.89, 8.235, 13.061], [4.408, 2.821, 12.995], [6.296, 0.804, 15.231], [6.28, 8.773, 12.399], [5.011, 2.874, 6.496], [5.503, 6.865, 6.196], [4.252, 7.87, 6.204], [7.86, 7.221, 10.85], [2.474, 6.283, 18.149], [0.917, 0.748, 10.636], [9.069, 6.907, 8.51], [4.816, 9.271, 5.488], [10.344, 8.049, 10.495], [0.872, 5.326, 13.495], [6.87, 2.237, 11.095], [2.5, 8.381, 8.552], [2.096, 2.129, 6.887], [8.59, 2.023, 6.689], [2.899, 7.15, 11.3], [5.71, 4.23, 5.915], [5.738, 3.947, 9.18], [1.103, 6.905, 13.702], [6.864, 3.66, 10.279], [3.197, 10.603, 13.944], [1.951, 7.008, 15.079], [1.685, 7.072, 8.016], [0.053, 6.23, 6.278], [9.991, 10.393, 6.405], [1.025, 9.971, 6.63], [3.161, 3.351, 12.105], [6.66, 10.376, 8.867], [6.28, 5.552, 6.702], [3.852, 8.416, 7.671], [5.303, 1.534, 5.614], [3.381, 3.003, 6.462], [5.571, 2.79, 8.041], [1.128, 8.597, 5.802], [3.943, 1.566, 13.928], [5.718, 0.02, 6.062], [2.946, 6.941, 5.711], [1.882, 7.674, 12.463], [9.061, 9.03, 19.946], [6.077, 10.05, 22.242], [8.014, 5.899, 20.439], [9.297, 5.169, 18.248], [6.075, 4.804, 22.243], [6.974, 8.645, 19.548], [7.828, 4.477, 24.054], [7.827, 9.729, 24.055], [4.325, 5.918, 22.537], [0.796, 5.858, 20.421], [0.97, 0.746, 20.392], [9.568, 1.648, 19.48], [9.576, 10.052, 22.238], [0.834, 2.035, 24.002], [7.826, 11.166, 22.528], [8.902, 3.953, 16.559], [2.497, 2.236, 19.946], [6.114, 2.84, 19.921], [9.579, 2.077, 22.047], [4.328, 2.035, 24.001], [2.573, 4.805, 22.244], [5.958, 1.377, 18.596], [8.188, 6.019, 13.919], [4.327, 11.165, 22.529], [4.289, 0.797, 20.466], [0.824, 4.475, 24.062], [4.984, 9.762, 17.424], [1.838, 2.512, 15.314], [6.076, 7.328, 22.052], [2.576, 8.581, 23.633], [8.999, 7.691, 18.49], [2.575, 3.328, 23.629], [0.381, 1.797, 14.172], [9.576, 3.331, 23.63], [9.515, 3.191, 14.713], [4.31, 5.143, 18.392], [0.822, 9.728, 24.056], [0.826, 5.916, 22.536], [9.657, 4.66, 20.077], [2.626, 1.12, 18.291], [2.578, 2.082, 22.041], [8.138, 10.899, 20.385], [2.447, 7.18, 20.011], [4.322, 4.475, 24.057], [7.254, 6.559, 18.644], [1.541, 9.95, 18.754], [9.579, 4.8, 22.243], [7.819, 2.038, 23.999], [0.587, 3.149, 19.732], [0.832, 7.288, 24.005], [0.825, 11.168, 22.528], [7.558, 5.922, 16.699], [2.581, 7.331, 22.049], [2.574, 10.056, 22.247], [9.576, 7.327, 22.052], [7.828, 7.287, 24.007], [8.17, 3.111, 20.048], [5.351, 9.907, 19.338], [6.074, 2.078, 22.043], [4.327, 9.725, 24.055], [6.077, 8.579, 23.634], [6.228, 4.573, 18.812], [9.947, 10.292, 18.6], [9.576, 8.584, 23.631], [4.085, 3.454, 19.747], [1.662, 8.738, 17.179], [6.074, 3.33, 23.627], [7.828, 5.917, 22.534], [4.326, 7.285, 24.011], [0.343, 2.757, 12.518], [0.722, 8.435, 19.862], [6.154, 5.385, 15.221], [5.025, 7.628, 14.54], [2.518, 5.68, 10.826], [2.369, 4.502, 15.504], [3.394, 10.16, 15.477], [10.186, 7.749, 13.453], [5.332, 6.972, 18.015], [9.629, 7.33, 15.806], [3.388, 8.914, 19.368], [9.248, 2.382, 17.639], [4.663, 1.428, 16.569], [9.48, 4.29, 12.608], [7.499, 10.689, 13.726], [4.777, 4.047, 13.974], [7.027, 3.609, 15.791], [7.869, 8.695, 14.45], [0.447, 4.848, 16.369], [4.125, 5.744, 16.249], [0.139, 9.663, 11.832], [3.935, 3.399, 17.038], [0.286, 6.88, 17.419], [3.766, 8.064, 16.551], [4.062, 6.033, 20.303], [1.673, 0.231, 13.452]]}, "run_times": ["melt and quench of 2 cells with the learned potential PET-MAD, 64 runs (168 atoms): 2,114 to 5,692 s each on 4 vCPUs (AMD EPYC, Intel Xeon).", "r²SCAN relaxation, 128 runs (168 atoms): 595 to 18,327 s each on 16 vCPUs (AMD EPYC, Intel Xeon).", "HSE06 single point, 4 runs (168 atoms): 548 to 1,435 s each on 16 vCPUs (AMD EPYC, Intel Xeon)."]}